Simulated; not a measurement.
{"formula": "Zn4(P2S6)3", "space_group": "C2/m", "property": "point defect", "of": {"defect": "As on S's site", "site": ["S", "4i", 0.3966, 0, 0.119]}, "method": {"name": "HSE06 supercell at one k-point, with the atoms held where r²SCAN+rVV10 left them after a search in PBEsol, and corrected for its size", "program": "VASP 6.6.1, with our DFT code for the band gap and the permittivities, and pydefect 0.10.1 for the correction", "known_error": "Only two deep acceptors' levels were checked, which were 0.06 and 0.13 eV deeper than measured."}, "notes": ["Charges from +1 to −1 were calculated, in a supercell of 56 atoms whose images lie 10.6 Å apart. There, at one mean-value k-point, away from Γ, VASP relaxed twelve defect structures with PBEsol, and then, with r²SCAN+rVV10, the best at each charge that the defect held. A relaxation stops, often at its first step in the second functional, once it is predicted to gain under 4 meV more in the first or 8 meV in the second, and that gain is counted. One that runs out of steps may have up to 50 meV left. The size correction (after Kumagai and Oba) uses a static permittivity of 4.8 to 7.5 by axis. Of three sites it is on the one that is lowest at a charge of −1, by 0.30 and 0.61 eV in PBEsol. Its other charges were started only there, and on another site its levels may differ. Of the six sites that S has, only three were calculated.", "Only the nearest neighbours are listed, so longer bonds may be left out.", "The remaining notes are on the crystal's structure and ground state.", "The gap in r²SCAN+rVV10 is typically 20 to 30% too narrow, by our tests."], "caution": "Some of these results are doubtful; see the notes after them.", "structure": {"cell": {"a": 18.169, "b": 10.608, "c": 6.531, "beta": 95.74}, "sites": [["Zn", "8j", 0.1255, 0.1738, 0.1751], ["P", "4i", 0.0241, 0, 0.8495], ["P", "4i", 0.2805, 0, 0.1228], ["P", "4i", 0.3751, 0, 0.7923], ["S", "4i", 0.0733, 0, 0.3441], ["S", "4i", 0.2583, 0, 0.7954], ["S", "4i", 0.3966, 0, 0.119], ["S", "8j", 0.0804, 0.1621, 0.829], ["S", "8j", 0.0842, 0.3498, 0.3419], ["S", "8j", 0.2474, 0.3383, 0.7469]], "relaxed_in": "r²SCAN+rVV10", "starting_structure": "a measured one from the Crystallography Open Database"}, "values": {"host_band_gap_eV": 2.77, "stable_charges": [1, 0, -1], "transition_levels": [{"charges": "+1/0", "above_valence_band_eV": 0.57, "below_conduction_band_eV": 2.2}, {"charges": "0/-1", "above_valence_band_eV": 1.83, "below_conduction_band_eV": 0.94}]}, "ground_state": {"method": "r²SCAN+rVV10", "program": "our DFT code", "energy_above_hull_meV_per_atom": 0, "magnetic_order": "none"}, "notes_on_the_results": {"notes": ["VASP then ran HSE06 on three of the defect's structures and on the perfect cell, with the atoms held. Those are the states that were stable in r²SCAN or might become so, and the hybrid hasn't tested any other charge. The valence-band top is the perfect cell's highest level, moved by r²SCAN's step from its k-point to the true top, and the gap of 2.8 eV is HSE06's by our DFT code.", "As the Fermi level rises through the gap, the defect's charge goes from +1 to 0, then −1. (+1/0) lies 0.57 eV above the valence-band top and 2.20 eV below the conduction-band bottom. (0/−1) lies 1.83 eV above the valence-band top and 0.94 eV below the conduction-band bottom.", "Counting from the valence-band top, the study from r²SCAN+rVV10's energies, in the same gap, has (+1/0) at 0.49 eV; (0/−1) at 1.80 eV.", "At a charge of −1, it has 1 S at 2.19 Å and 2 P at 2.39 Å, where S had 2 P at 2.12 Å, and lies 0.4 Å off the site, and one S atom has moved 1.1 Å towards the defect's site. At a charge of 0, with one unpaired electron and 70% of the atoms' spin on one As, it has 2 P at 2.34 Å, where S had 2 P at 2.12 Å, and lies 0.4 Å off the site. At a charge of +1, it has 2 P at 2.42 Å and 1 S at 2.41 Å, where S had 2 P at 2.12 Å, and lies 1.0 Å off the site.", "HSE06 often makes so wide a gap too narrow, by a few tenths of an eV or, in the widest, by over 2 eV, so levels may lie further from one edge or both than is given, and one just inside the true gap may be missed."]}, "run_times": {"this_property": ["Our DFT code, r²SCAN single point (28 atoms, 24 k-points): 19 s on 4 vCPUs (AMD EPYC).", "Our DFT code, r²SCAN single point (28 atoms, 64 k-points): 10 s on 16 vCPUs (AMD EPYC).", "Our DFT code, r²SCAN single point with band energies, 4 runs (28 atoms): from 8 s (24 k-points, bands at 11 k-points) to 14 s (24 k-points, bands at 47 k-points) on 16 vCPUs (AMD EPYC), summing to 44 s.", "Our DFT code, HSE06 single point with band energies (28 atoms, 30 k-points, bands at 2 k-points): 5.5 min on 32 vCPUs (AMD EPYC).", "Our DFT code, r²SCAN DFPT Γ-point phonons, permittivity and Born charges with their ground state (28 atoms, 30 k-points, further k-points of its own for the field's response): 2.6 min on 16 vCPUs (AMD EPYC).", "pydefect, finite-size charge corrections, 13 runs: 2 to 5 s each on 4 vCPUs (Intel Xeon), summing to 38 s.", "Its runs, timed or not, include those on the perfect crystal, and the semilocal search for the defect's structures."]}}